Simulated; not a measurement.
{"formula": "MgAg4Zn2Ga2", "space_group": "C2/m", "property": "optical response and colour of a metal", "method": {"name": "r²SCAN", "program": "dft", "known_error": "In our tests on 21 metals, its reflectance near 633 nm missed the measured one by 4 percentage points in the median, but by 19 to 28 in copper, TiN and AuAl₂, and in an earlier test by 38 in VN."}, "notes": ["The spectrum is that of independent particles, without local fields or spin–orbit coupling. The free electrons' damping isn't calculated, but taken as 0.1 eV. The transitions between bands are smeared by 0.1 eV, and their lifetimes, which would smooth peaks and dips, are left out.", "A reflectance is a flat surface's at normal incidence, and the colour is that of its mirror reflection in daylight. They and ε are means over polarisations. The film is free-standing and has that mean ε, and the sunlight is AM1.5G. The sphere is far smaller than the wavelength, and a value for a range is a mean over photon energy.", "r²SCAN puts the filled d bands of Ag too high, so any transitions from them begin too low, in a true metal by some tenths of an eV.", "The lowest plasmon is taken as the first energy at which ε₁ rises through zero with an ε₂ under 2, or under 5 if that zero is sharp. The strongest peak of energy loss can lie far higher. Over 8 eV ε₁ often grazes zero, so the plasmon can be many eV wide, and another zero could have counted. Its energy hasn't been tested against measurement."], "caution": "The crystal's structure or ground state is in some doubt; see the notes after the results.", "values": {"unscreened_plasma_energy_of_free_electrons_eV": 6.56, "least_unscreened_plasma_energy_over_polarisations_eV": 5.9, "polarisation_of_plasmon_and_onset": "in the direction in which the crystal conducts best", "lowest_plasmon_eV": 10.4, "interband_onset_eV": null, "reflectance_percent": {"450 nm": 78, "550 nm": 75, "633 nm": 76, "650 nm": 76}, "permittivity_at_633_nm": {"ε1": -22, "ε2": 25}, "interband_ε2": {"0.5 eV": 89, "0.75 eV": 68, "1 eV": 55, "1.25 eV": 45, "1.5 eV": 37, "2 eV": 24, "3 eV": 8.3, "5 eV": 2.9}, "plasmonic_quality_−ε1/ε2_at_633_nm": 0.87, "colour_CIELAB": {"L*": 90, "a*": 1, "b*": -2, "C*": 2}, "sunlight_absorbed_by_an_opaque_piece_percent": 22, "daylight_through_a_10_nm_film_percent": 15, "width_of_hyperbolic_range_eV": 0.0, "absorption_of_a_small_sphere_in_water_um2_per_um3": {"400 to 700 nm": 9.1, "700 to 1350 nm": 2.5}, "mean_interband_ε2_from_800_to_2500_nm": 57}, "structure": {"cell": {"a": 11.875, "b": 4.041, "c": 6.506, "beta": 107.79}, "sites": [["Mg", "2a", 0, 0, 0], ["Ag", "4i", 0.2256, 0, 0.3323], ["Ag", "4i", 0.4553, 0, 0.6817], ["Zn", "4i", 0.1087, 0, 0.6417], ["Ga", "4i", 0.3237, 0, -0.0039]], "relaxed_in": "r²SCAN", "starting_structure": "a calculated one from the Alexandria database"}, "ground_state": {"method": "r²SCAN", "program": "dft", "energy_above_hull_meV_per_atom": 52, "magnetic_order": "none"}, "notes_on_the_results": {"notes": ["The free electrons' plasma energy is 6.56 eV (7.0 at 29° from a, 6.7 along b and 5.9 at 11° from c). The plasmon is given for light polarised in the direction in which the crystal conducts best. With the transitions between bands, the lowest plasmon lies at 10.40 eV, where that polarisation's ε₁ rises through zero and ε₂, with the free electrons' part, is 1.3.", "For light polarised in the direction in which the crystal conducts best, the ε₂ of the transitions between bands is already over 1 at 0.3 eV, the lowest energy that is looked at, so no onset is given. A clear window, in which it stays under 1 just above the plasmon, is looked for only where the plasmon lies under 5 eV.", "At 633 nm, depending on the polarisation, the reflectance runs from 73 to 80%, a contrast of 7 points.", "The absorption of a small sphere of it in water has no strong, clear peak between 0.5 and 5 eV, but rises to 183 μm² per μm³ by 5 eV. The sphere's plasmon needs ε₁ near −3.5 and a small ε₂.", "The remaining notes are on the crystal's structure and ground state.", "The crystal's relaxation moved far from the starting structure."]}, "run_times": {"this_property": ["r²SCAN single point with independent-particle optics (9 atoms, 432 k-points, 114 bands, k·p interpolation between the k-points): 2.6 min on 4 vCPUs (AMD EPYC)."]}}